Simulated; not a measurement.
{"formula": "GdPaTe4", "space_group": "Imm2", "property": "orbital make-up of the electronic states", "method": {"name": "r²SCAN+rVV10, with Löwdin's projections of the states", "program": "our DFT code", "known_error": "In our tests on 61 crystals, our DFT code and VASP agreed within 0.05 eV on a centre and 1 point on a share nine times in ten, but another choice of orbitals often changes a share by 10 to 60% of itself, and typically moves a centre by 0.1 eV, or by 0.3 for an early metal's d and 0.7 for a metal's p."}, "notes": ["Our DFT code projects the states on free atoms' orbitals, made orthogonal by Löwdin's method, and our own script averages over energy, so counts and shares are approximate.", "A shell's centre is the mean energy of the middle 80% of its filled states, over all its element's atoms, and its marks are the means around their 10% and 90% points. Its count includes its share of the bonds, so a formally empty shell has one too.", "r²SCAN puts Gd's filled 4f states about 3 eV too high, and its empty ones too low.", "Energies are from the Fermi level, and states are counted down to −12 eV, or −17 for Gd 5d, Pa 6d, Te 5s and Te 5p. A shell may have gaps between its marks, so its centre is a mean and needn't be a level. Weight in a distant band can pull a mark far out, and the centre too.", "In reality the 5f states of Pa are much changed by spin–orbit coupling and by correlation, which are left out, so their figures are only a rough guide.", "Densities of states are of both spins, and are converged to about 5%, except beside narrow peaks and in dips. Those at the Fermi level are averaged over about 0.1 eV, so beside a steep edge they take in its tail.", "The rest of the states lies in shells that aren't named, such as most elements' outer s, or in no orbital, as between the atoms. Most metals' empty p shells aren't projected on, so their neighbours' counts and shares take in part of that weight.", "The d shells of Gd and Pa are wide enough to take in part of the neighbours' states, so their weight in the filled states and at the Fermi level can be too high.", "These states are calculated without spin–orbit coupling, which would split Gd 4f and Te 5p.", "The remaining notes are on the crystal's structure and ground state.", "Few compounds of Pa have been made, so a missing competing phase is likelier than usual.", "A partly filled 5f shell has several states in r²SCAN, and a calculation can end in one that is up to 0.1 eV per atom above the lowest, with another gap and another ranking of the magnetic orders. In our tests, r²SCAN's volumes for metals with moments on uranium, plutonium or americium ran from 6% too small to 15% too large.", "The ground state's moments on protactinium are the spins alone, without the orbital moments that spin–orbit coupling brings. The real moments on protactinium, and their order, may be quite different, and in many such metals they vanish.", "DFT can miss strong correlation in the 5f bands of protactinium, so the real states at the Fermi level may be quite different.", "r²SCAN+rVV10 can give a metal moments that are too large, or that the real one lacks, and can choose the wrong order."], "caution": "The crystal's structure or ground state is in some doubt; see the notes after the results.", "structure": {"cell": {"a": 4.173, "b": 6.144, "c": 14.228}, "sites": [["Gd", "2a", 0, 0, 0], ["Pa", "2a", 0, 0, 0.2738], ["Te", "2b", 0, 0.5, 0.3402], ["Te", "2b", 0, 0.5, 0.9328], ["Te", "4d", 0, 0.2518, 0.6397]], "relaxed_in": "r²SCAN+rVV10", "starting_structure": "a guess, made by putting other elements into another crystal's structure, and relaxing or resizing it with learned potentials"}, "values": {"filled_shells": {"Gd 5d": {"electrons_per_atom": 2.1, "centre_eV": null, "lower_mark_eV": null, "upper_mark_eV": -1.3}, "Gd 4f": {"electrons_per_atom": 7.1, "centre_eV": -6.04, "lower_mark_eV": -6.1, "upper_mark_eV": -6.0}, "Pa 6d": {"electrons_per_atom": 2.8, "centre_eV": null, "lower_mark_eV": null, "upper_mark_eV": -1.5}, "Pa 5f": {"electrons_per_atom": 1.8, "centre_eV": -1.34, "lower_mark_eV": -3.4, "upper_mark_eV": -0.4}, "Te 5s": {"electrons_per_atom": 1.7, "centre_eV": -11.52, "lower_mark_eV": -12.8, "upper_mark_eV": -9.1}, "Te 5p": {"electrons_per_atom": 4.2, "centre_eV": -3.18, "lower_mark_eV": -5.1, "upper_mark_eV": -1.6}}, "states_at_the_fermi_level_per_eV_per_atom": 0.22, "mean_states_per_eV_per_atom_in_ranges_from_the_fermi_level": {"−1.5 to 0 eV": 0.31, "−0.3 to 0 eV": 0.12, "0 to 0.3 eV": 0.87, "0 to 1.5 eV": 2.3}, "shares_at_the_fermi_level_percent": {"Pa 5f": 61, "Te 5p": 17, "Gd 5d": 8, "Pa 6d": 8, "Te 5s": 1, "Gd 4f": 1, "the rest": 3}, "states_at_the_fermi_level_per_eV_per_atom_of_its_element": {"Gd 5d": 0.11, "Gd 4f": 0.015, "Pa 6d": 0.1, "Pa 5f": 0.8, "Te 5s": 0.004, "Te 5p": 0.057}}, "ground_state": {"method": "r²SCAN+rVV10", "program": "our DFT code", "energy_above_hull_meV_per_atom": 0, "magnetic_order": "ferromagnetic", "kind_of_order_is_decided_in_this_method": false}, "notes_on_the_results": {"notes": ["Part of Gd 5d lies far down, among the s bands, which pull its lower mark down to −9.9 eV, and can pull its centre too, which comes out at −3.47 eV, so neither is given as a value.", "Part of Pa 6d lies far down, among the s bands, which pull its lower mark down to −11.2 eV, and can pull its centre too, which comes out at −4.10 eV, so neither is given as a value.", "Within 1.5 eV of the Fermi level the density of states, per eV and atom and averaged over about 0.1 eV, is highest (5.26) at +1.10 eV. It stays above half of that from +0.78 to +1.28 eV. Within 1.5 eV of the Fermi level it is lowest (0.11) at −0.90 eV.", "The remaining notes are on the crystal's structure and ground state.", "The magnetic order is undecided, since the lowest states are too close to rank with confidence."]}, "run_times": {"this_property": ["Our DFT code, r²SCAN+rVV10 single point with density of states, 2 runs (6 atoms, 16×16×16 k-mesh for the density of states, spin-polarised): 4.6 min (9×9×9 k-mesh) and 7.8 min (13×13×13 k-mesh) on 16 vCPUs (Intel Xeon)."]}}